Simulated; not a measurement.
{"formula": "Mg2Ge", "space_group": "Fm-3m", "property": "the electronic permittivity and Born charges in a chosen functional, on the same structure", "method": {"name": "the electrons' response, starting from the crystal as relaxed in r²SCAN", "program": "our DFT code", "settings": {"functional": "pbesol"}, "in_general": "Perturbation theory in the chosen functional, with no U, gives the electrons' response to a uniform field, with local fields and exchange and correlation. The structure and magnetic order stay the ground state's, so a difference between functionals is the electrons' alone. Against about 20 crystals' measurements, the mean permittivity in PBEsol was typically 10% high, in r²SCAN 4% high and in HSE06 2% off, more at narrow gaps. Our DFT code, or in a repeat VASP, gives the permittivity and the Born charges, and our own scripts impose the crystal's symmetry and the charges' sum rule, and take square roots for the indices."}, "values": {"electronic_permittivity_in_PBEsol": null, "refractive_index_in_PBEsol": null, "birefringence_in_PBEsol": null}, "structure": {"cell": {"a": 6.367}, "sites": [["Mg", "8c", 0.25, 0.25, 0.25], ["Ge", "4a", 0, 0, 0]], "relaxed_in": "r²SCAN", "starting_structure": "a measured one from the Crystallography Open Database"}, "notes_on_the_results": {"notes": ["Electronic permittivity: no result. In PBEsol the crystal has no gap, or almost none, and so no permittivity."]}, "run_times": {"this_calculation": ["Our DFT code, PBEsol single point (3 atoms, 6×6×6 k-mesh): 1 s on 4 vCPUs (Intel Xeon)."]}}